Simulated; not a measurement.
{"formula": "Co", "space_group": "P6_3/mmc", "property": "relaxed structure and ground state", "method": {"name": "PBE", "program": "dft", "in_general": "The crystal is relaxed with density functional theory in a plane-wave PAW code, using PBE, a GGA functional, with spin. DFT starts from a learned potential's guess (PET-MAD or PET-OMat) where that lies near the starting structure, and from the starting structure too where the guess goes far. A few collinear magnetic orders are tried wherever a moment survives, and the relaxation keeps the starting symmetry unless such an order lowers it. All this is at 0 K, for perfectly ordered crystals, without zero-point energy, spin–orbit coupling, a Hubbard U or long-range dispersion forces."}, "values": {"volume_Å3_per_atom": 10.86, "density_g_per_cm3": 9.01, "formation_energy_eV_per_atom": 0.0, "band_gap_eV": 0.0, "magnetic_order": "ferromagnetic", "net_spin_moment_μB_per_formula_unit": 1.62, "largest_atomic_spin_moment_μB": 1.69}, "structure": {"cell": {"a": 2.494, "c": 4.032}, "sites": [["Co", "2c", "1/3", "2/3", 0.25]], "relaxed_in": "PBE", "starting_structure": "a measured one from the Crystallography Open Database", "before_relaxation": {"space_group": "P6_3/mmc", "cell": {"a": 2.507, "c": 4.07}, "sites": [["Co", "2c", "1/3", "2/3", 0.25]]}}, "measured": ["Measured at an unlisted temperature: a = 2.507 Å and c = 4.070 Å (Taylor and Floyd, Acta Crystallographica, 1950; COD 9010967). The relaxed volume is 2.0% smaller."], "notes_on_the_results": {"notes": ["Relaxed Co: space group P6_3/mmc, 2 atoms in the primitive cell, 10.86 Å³ per atom, 9.01 g/cm³", "Neighbours: Co has 12 Co (6 at 2.48 and 6 at 2.49 Å) [anticuboctahedron].", "Formation energy: 0.000 eV per atom, from ferromagnetic hcp Co (space group P6_3/mmc).", "Magnetism: ferromagnetic, with a net moment of 1.62 μB per formula unit (μ₀M = 1.734 T). The moments within atomic spheres, whose radii are about 0.4 of each atom's shortest bond and so grow with it, are Co 1.69 μB.", "This is the lowest state found from nine collinear starts. On the structure relaxed from parallel spins, rougher runs with fewer k-points give the states these energies in meV per Co, by the share of Co–Co pairs that are opposed: parallel, 0; half at 2.48 Å, none at 2.49 Å and half at 3.51 Å, +122; 1/3 at 2.48 Å, 2/3 at 2.49 Å and 2/3 at 3.51 Å (1.2 μB on Co), +180; 1/3 at 2.48 Å, 2/3 at 2.49 Å and all at 3.51 Å (1.2 μB on Co), +201. With each relaxed and with the full k-points, the best other state lies 108 meV per Co higher. The list leaves out further states, from +218 up.", "Band gap (PBE): none, so it is a metal. The density of states at the Fermi level, averaged over about 0.1 eV, is 0.86 per eV per atom. Its spin polarisation is 64%, in favour of the minority spin."]}, "run_times": {"this_calculation": ["PBE single point, 13 runs: from 2 s (2 atoms, 486 k-points, spin-polarised) to 20 s (8 atoms, 1,100 k-points, spin-polarised, light settings) on 4 vCPUs, summing to 88 s.", "PBE relaxation, 3 runs (spin-polarised, 6 steps): from 11 s (2 atoms, 11,492 k-points) to 14 s (2 atoms, 5,200 k-points) on 4 vCPUs, summing to 36 s.", "PBE relaxation (4 atoms, 5,832 k-points, spin-polarised, 8 steps): 9 s on 16 vCPUs (AMD EPYC).", "PBE single point, 2 runs (2 atoms, 3,179 k-points, spin-polarised, light settings): 6 to 36 s each on 4 vCPUs (Intel Xeon).", "PBE single point with band energies (2 atoms, 11,492 k-points, bands at 638 k-points, spin-polarised): 13 s on 4 vCPUs (Intel Xeon).", "Together these used 14 vCPU-minutes."]}}